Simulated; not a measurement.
{"formula": "Ag8TiS6", "space_group": "Pna2_1", "property": "orbital make-up of the electronic states", "method": {"name": "r²SCAN, with Löwdin's projections of the states", "program": "our DFT code", "known_error": "In our tests on 61 crystals, our DFT code and VASP agreed within 0.05 eV on a centre and 1 point on a share nine times in ten, but another choice of orbitals often changes a share by 10 to 60% of itself, and typically moves a centre by 0.1 eV, or by 0.3 for an early metal's d and 0.7 for a metal's p."}, "notes": ["Our DFT code projects the states on free atoms' orbitals, made orthogonal by Löwdin's method, and our own script averages over energy, so counts and shares are approximate.", "A shell's centre is the mean energy of the middle 80% of its filled states, over all its element's atoms, and its marks are the means around their 10% and 90% points. Its count includes its share of the bonds, so a formally empty shell has one too.", "Energies are from the valence-band top, and states are counted down to −12 eV, or −17 for Ti 3d and S 3p. A shell may have gaps between its marks, so its centre is a mean and needn't be a level. Weight in a distant band can pull a mark far out, and the centre too.", "The shares of the highest filled and the lowest empty state are means over any states that are degenerate with them. Those within 0.3 eV can differ, since a flatter band nearby can outweigh that state.", "The remaining notes are on the crystal's structure and ground state.", "r²SCAN puts Cu's and Ag's filled d levels too high, so such a compound's gap is typically 0.6 to 1.1 eV too narrow, and can close."], "caution": "Some of these results are doubtful; see the notes after them.", "values": {"filled_shells": {"Ag 4d": {"electrons_per_atom": 9.8, "centre_eV": -3.44, "lower_mark_eV": -4.8, "upper_mark_eV": -1.8}, "Ti 3d": {"electrons_per_atom": 2.7, "centre_eV": -2.56, "lower_mark_eV": null, "upper_mark_eV": -0.8}, "S 3p": {"electrons_per_atom": 4.9, "centre_eV": -2.93, "lower_mark_eV": -5.2, "upper_mark_eV": -0.5}}, "shares_within_0.3_eV_of_the_valence_band_top_percent": {"S 3p": 59, "Ag 4d": 33, "Ti 3d": 2, "the rest": 6}, "shares_within_0.3_eV_of_the_conduction_band_bottom_percent": {"S 3p": 18, "Ag 4d": 12, "Ti 3d": 4, "the rest": 67}, "shares_of_the_highest_filled_state_percent": {"S 3p": 59, "Ag 4d": 34, "Ti 3d": 1, "the rest": 5}, "shares_of_the_lowest_empty_state_percent": {"S 3p": 14, "Ag 4d": 13, "Ti 3d": 1, "the rest": 71}}, "structure": {"cell": {"a": 15.195, "b": 7.483, "c": 10.641}, "sites": [["Ag", "4a", 0.0153, 0.0061, 0], ["Ag", "4a", 0.0464, 0.2232, 0.2279], ["Ag", "4a", 0.0847, 0.6079, 0.5602], ["Ag", "4a", 0.0895, 0.5673, 0.9076], ["Ag", "4a", 0.1268, 0.2295, 0.7587], ["Ag", "4a", 0.2281, 1.0107, 0.9452], ["Ag", "4a", 0.2282, 0.8816, 0.5591], ["Ag", "4a", 0.2377, 0.5537, 0.7284], ["Ti", "4a", 0.1251, 0.7412, 0.2327], ["S", "4a", 0.0024, 0.7176, 0.1099], ["S", "4a", 0.1272, -0.0155, 0.3631], ["S", "4a", 0.1241, 0.8027, 0.7478], ["S", "4a", 0.1192, 0.2623, -0.0038], ["S", "4a", 0.121, 0.4856, 0.347], ["S", "4a", 0.2448, 0.7399, 0.1023]], "relaxed_in": "r²SCAN", "starting_structure": "a measured one from the Crystallography Open Database"}, "ground_state": {"method": "r²SCAN", "program": "our DFT code", "energy_above_hull_meV_per_atom": 4, "magnetic_order": "none"}, "notes_on_the_results": {"notes": ["Part of Ti 3d lies far down, among the s bands, which pull its lower mark down to −7.1 eV, so that isn't given as a value.", "The rest of the states lies in shells that aren't named, such as most elements' outer s, or in no orbital, as between the atoms. At the conduction-band bottom it is so large that the named shells are a poor description. Most metals' empty p shells aren't projected on, so their neighbours' counts and shares take in part of that weight.", "The remaining notes are on the crystal's structure and ground state.", "The crystal's relaxation moved far from the starting structure."]}, "run_times": {"this_property": ["Our DFT code, r²SCAN single point with density of states (60 atoms, 36 k-points, 192-point k-mesh for the density of states): 20 min on 16 vCPUs (AMD EPYC)."]}}